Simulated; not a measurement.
{"formula": "La3Cu8Ga3", "space_group": "C2/m", "property": "optical response and colour of a metal", "method": {"name": "r²SCAN", "program": "dft", "known_error": "In our tests on 21 metals, its reflectance near 633 nm missed the measured one by 4 percentage points in the median, but by 19 to 28 in copper, TiN and AuAl₂, and in an earlier test by 38 in VN."}, "notes": ["The spectrum is that of independent particles, without local fields or spin–orbit coupling. The free electrons' damping isn't calculated, but taken as 0.1 eV. The transitions between bands are smeared by 0.1 eV, and their lifetimes, which would smooth peaks and dips, are left out.", "A reflectance is a flat surface's at normal incidence, and the colour is that of its mirror reflection in daylight. They and ε are means over polarisations. The film is free-standing and has that mean ε, and the sunlight is AM1.5G. The sphere is far smaller than the wavelength, and a value for a range is a mean over photon energy.", "r²SCAN puts the filled d bands of Cu too high, so any transitions from them begin too low, in a true metal by some tenths of an eV. r²SCAN misplaces the f levels of La, so the transitions from or to them are unreliable.", "The lowest plasmon is taken as the first energy at which ε₁ rises through zero with an ε₂ under 2, or under 5 if that zero is sharp. The strongest peak of energy loss can lie far higher. Over 8 eV ε₁ often grazes zero, so the plasmon can be many eV wide, and another zero could have counted. Its energy hasn't been tested against measurement."], "structure": {"cell": {"a": 15.488, "b": 4.223, "c": 9.034, "beta": 122.55}, "sites": [["La", "2a", 0, 0, 0], ["La", "4i", 0.3035, 0, 0.3421], ["Cu", "4i", 0.1009, 0, 0.3683], ["Cu", "4i", 0.1248, 0, 0.8285], ["Cu", "4i", 0.3575, 0, 0.7331], ["Cu", "4i", 0.4885, 0, 0.2886], ["Ga", "2c", 0, 0, 0.5], ["Ga", "4i", 0.3199, 0, 0.986]], "relaxed_in": "r²SCAN", "starting_structure": "a calculated one from the Alexandria database"}, "values": {"unscreened_plasma_energy_of_free_electrons_eV": 3.43, "least_unscreened_plasma_energy_over_polarisations_eV": 2.84, "polarisation_of_plasmon_and_onset": "in the direction in which the crystal conducts best", "lowest_plasmon_eV": 12.98, "interband_onset_eV": null, "reflectance_percent": {"450 nm": 52, "550 nm": 57, "633 nm": 57, "650 nm": 58}, "permittivity_at_633_nm": {"ε1": -4.8, "ε2": 17}, "interband_ε2": {"0.5 eV": 86, "0.75 eV": 61, "1 eV": 48, "1.25 eV": 31, "1.5 eV": 23, "2 eV": 17, "3 eV": 11, "5 eV": 7.0}, "plasmonic_quality_−ε1/ε2_at_633_nm": 0.28, "colour_CIELAB": {"L*": 80, "a*": -1, "b*": 4, "C*": 4}, "sunlight_absorbed_by_an_opaque_piece_percent": 38, "daylight_through_a_10_nm_film_percent": 27, "width_of_hyperbolic_range_eV": 0.0, "absorption_of_a_small_sphere_in_water_um2_per_um3": {"400 to 700 nm": 19, "700 to 1350 nm": 5.0}, "mean_interband_ε2_from_800_to_2500_nm": 47}, "ground_state": {"method": "r²SCAN", "program": "dft", "energy_above_hull_meV_per_atom": 44, "magnetic_order": "none"}, "notes_on_the_results": {"notes": ["The free electrons' plasma energy is 3.43 eV (4.3 along b, 3.0 at 18° from a and 2.8 at 14° from c). The plasmon is given for light polarised in the direction in which the crystal conducts best. With the transitions between bands, the lowest plasmon lies at 12.98 eV, where that polarisation's ε₁ rises through zero and ε₂, with the free electrons' part, is 0.70.", "For light polarised in the direction in which the crystal conducts best, the ε₂ of the transitions between bands is already over 1 at 0.3 eV, the lowest energy that is looked at, so no onset is given. A clear window, in which it stays under 1 just above the plasmon, is looked for only where the plasmon lies under 5 eV.", "At 633 nm, depending on the polarisation, the reflectance runs from 56 to 59%, a contrast of 3 points.", "The absorption of a small sphere of it in water has no strong, clear peak between 0.5 and 5 eV, but rises to 71 μm² per μm³ by 5 eV. The sphere's plasmon needs ε₁ near −3.5 and a small ε₂.", "From 0.57 eV to 0.81 eV, ε₁ is negative for one polarisation and positive for another, and that is the widest of several such stretches. But to count as hyperbolic it has to be larger in size than ε₂ in both, and no such range is 0.05 eV wide. Within that stretch it comes nearest at 0.68 eV, where ε is −39 + 56i along b and 5.2 + 68i at 8° from c."]}, "run_times": {"this_property": ["r²SCAN single point with independent-particle optics (14 atoms, 240 k-points, 120-point k-mesh for the optics, 224 bands, k·p interpolation between the k-points): 52 s on 16 vCPUs (AMD EPYC)."]}}